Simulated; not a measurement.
{"formula": "Mn2O(BO3)", "space_group": "P2_1/c", "property": "surface energy and band edges", "of": {"face": "(1 0 -1)", "termination": "Mn2O3B, with O at 0.22 Å beneath it as cut"}, "method": {"name": "r²SCAN+U (U = 1.7 eV on Mn) on a slab, with HSE06 for the band edges that are marked so", "program": "dft", "known_error": "Magnets with a gap are untested, and on ten faces of other crystals ionisation energies were on average 0.8 eV too low in r²SCAN and 0.4 eV off in HSE06, and up to 1.7 and 1.1 too low. No slab in those tests had a U."}, "notes": ["The slab was started in the crystal's magnetic order, and no other was tried at the face.", "The band edges are the crystal's own, and leave out the face's states in the gap.", "The moments are sizes, for each element's outermost atoms, however deep those lie. Each is within a sphere whose radius is about 0.4 of its atom's shortest bond, so a change in that bond at the face changes the value by that alone.", "The cut parts a slightly buckled plane of atoms, and a face that ends in the whole plane can have very different values.", "The cut breaks 18.1 Mn–O (2.00 to 2.42 Å) and 2.3 B–O (1.35 Å) bonds per nm², for the two new faces together.", "The slab is bare and stoichiometric. A learned potential (PET-OMat) chose its cut and starting positions, from which r²SCAN+U relaxed it, with its middle held. A reconstruction may have been missed.", "The remaining notes are on the crystal's structure and ground state.", "In our tests on oxides, the gap in r²SCAN with a U missed measured ones by 0.5 eV on average, and was about as often too wide as too narrow.", "r²SCAN+U can choose the wrong magnetic order, or give one to a crystal that really has none."], "caution": "Some of these results are doubtful; see the notes after them.", "structure": {"cell": {"a": 3.262, "b": 9.521, "c": 9.802, "beta": 108.5}, "sites": [["Mn", "4e", 0.1038, 0.0975, 0.3256], ["Mn", "4e", 0.28, 0.616, 0.5601], ["B", "4e", 0.44, 0.1713, 0.6354], ["O", "4e", 0.1053, 0.5115, 0.3869], ["O", "4e", 0.3673, 0.2458, 0.5082], ["O", "4e", 0.3549, 0.0322, 0.6287], ["O", "4e", 0.408, 0.7389, 0.7324]], "relaxed_in": "r²SCAN+U (U = 1.7 eV on Mn)", "starting_structure": "a calculated one from the Materials Project", "slab": {"atoms": 168, "thickness_A": 19.6, "surface_cell": {"a": 9.3, "b": 9.52, "gamma": 90.0}}}, "values": {"surface_energy_J_per_m2": 0.85, "ionisation_energy_eV": 5.08, "electron_affinity_eV": 3.75, "ionisation_energy_hse06_eV": 5.63, "electron_affinity_hse06_eV": 3.11, "gap_at_face_eV": 0.55, "empty_surface_states_below_conduction_bottom_eV": 0.77, "tensile_surface_stress_averaged_over_directions_N_per_m": 1.2, "outer_atoms_move_out_from_slab_middle_A": {"O": {"least": -0.36, "greatest": 0.34}, "B": -0.06, "Mn": {"least": -0.24, "greatest": -0.08}}, "moment_within_spheres_of_topmost_atoms_μB": {"Mn": 4.0}, "their_moment_within_spheres_in_the_crystal_μB": {"Mn": {"least": 3.38, "greatest": 4.16}}}, "ground_state": {"method": "r²SCAN+U", "program": "dft", "energy_above_hull_meV_per_atom": 0, "magnetic_order": "antiferromagnetic"}, "notes_on_the_results": {"notes": ["Relaxing forms new B–O bonds of 1.41 Å in place of severed ones.", "It moves O atoms by up to 2.8 Å, so the values are of a face that has rearranged, and may no longer end as it was cut.", "In HSE06 the crystal and the slab may have their open shells in different states, so its band edges are less sure.", "In the slab's middle, the orbitals that have a U started from the crystal's own filling. Near its faces they went on from a thinner slab's, which had started from that too. The free atoms were slightly shaken. Some or all of the outer Mn ions ended in another filling than the crystal's. The outer ions' other fillings weren't searched, and one may lie lower.", "Another cut of this face gives 0.82 J/m²."]}, "run_times": {"this_property": ["The learned potential PET-OMat, first guess at the structure, which DFT may not use (28 atoms): 15 s on 4 vCPUs (AMD EPYC).", "The learned potential PET-OMat, screening and relaxations of candidate slabs, 6 runs: from 9 s (at most 96 atoms) to 13 min (at most 200 atoms, 10 faces) on 16 vCPUs (AMD EPYC), summing to 30 min.", "r²SCAN+U relaxation in a fixed cell, 13 runs (spin-polarised): from 41 s (28 atoms, 48 k-points, 6 steps) to 16 min (168 atoms, 9 k-points, cell with vacuum, 8 steps) on 16 vCPUs (AMD EPYC), summing to 67 min.", "r²SCAN+U single point, 17 runs (spin-polarised): from 19 s (28 atoms, 72 k-points) to 8.0 min (168 atoms, 12 k-points, cell with vacuum) on 16 vCPUs (AMD EPYC), summing to 43 min.", "r²SCAN+U single point with band energies, 5 runs (spin-polarised): from 14 s (28 atoms, 45 k-points, bands at 1 k-point) to 14 min (168 atoms, 12 k-points, bands at 14 k-points, cell with vacuum) on 16 vCPUs (AMD EPYC), summing to 51 min.", "HSE06 single point with band energies (28 atoms, 45 k-points, bands at 4 k-points, spin-polarised): 2.1 min on 16 vCPUs (Intel Xeon).", "HSE06 single point, 4 runs (112 atoms, 4 k-points, spin-polarised, cell with vacuum): 2.1 to 3.4 h each on 32 vCPUs, summing to 11 h.", "Together these used 393 vCPU-hours.", "These runs were for 4 cuts of its faces together."]}}